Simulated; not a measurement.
{"formula": "Sr3GeS4", "space_group": "Pmm2", "property": "Bader charges", "method": {"name": "r²SCAN+rVV10, with Bader's analysis of the density", "program": "our DFT code", "known_error": "In our tests on over 100 crystals, our DFT code's and VASP's mean charges of an element differed by 0.01 e in the median, and by about 0.3 e at most, in perchlorates, where our DFT code's match a calculation with all the electrons."}, "notes": ["Sites are numbered by element in the order of the structure's list, and are given only where an element's atoms differ by 0.05 e or more.", "A Bader charge is not an oxidation state: in a salt it's usually smaller, and in an alloy it also counts how the atoms share the space.", "Our own script averages the atoms' charges, and gives any maximum of the density on a bond between two like atoms of a non-metal or metalloid to those atoms.", "The remaining notes are on the crystal's structure and ground state.", "The gap in r²SCAN+rVV10 is typically 20 to 30% too narrow, by our tests."], "caution": "The crystal's structure or ground state is in some doubt; see the notes after the results.", "structure": {"cell": {"a": 4.132, "b": 11.753, "c": 4.268}, "sites": [["Sr", "1a", 0, 0, 0], ["Sr", "2h", 0.5, 0.257, 0.5016], ["Ge", "1b", 0, 0.5, 0.989], ["S", "1c", 0.5, 0, 0.5005], ["S", "1d", 0.5, 0.5, 0.6446], ["S", "2g", 0, 0.2578, 1.0004]], "relaxed_in": "r²SCAN+rVV10", "starting_structure": "a calculated one from the Open Quantum Materials Database"}, "values": {"mean_charges_e": {"Sr": 1.52, "Ge": 0.84, "S": -1.35}, "charges_of_unlike_sites_e": {"S1": -1.52, "S2": -1.06, "S3": -1.41}, "mean_basin_volumes_Å3": {"Sr": 18.6, "Ge": 20.9, "S": 32.7}}, "ground_state": {"method": "r²SCAN+rVV10", "program": "our DFT code", "energy_above_hull_meV_per_atom": 87, "magnetic_order": "none"}, "notes_on_the_results": {"notes": ["The remaining notes are on the crystal's structure and ground state.", "Another structure of this formula, one from Alexandria in space group Pmn2_1, lies 31 meV per atom below the crystal."]}, "run_times": {"this_property": ["Our DFT code, r²SCAN+rVV10 single point with Bader charges (8 atoms, 196 k-points): 22 s on 4 vCPUs (AMD EPYC)."]}}